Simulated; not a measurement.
{"formula": "Pt3AgZn2", "space_group": "P4/mmm", "property": "relaxed structure and formation energy", "method": {"name": "r²SCAN", "program": "our DFT code", "known_error": "On alloys and other crystals with few anions or none in our tests, it missed measured formation enthalpies by 0.05 eV per atom and volumes by 1.5% on average. Its competing phases and elements may have used any of our builds. Put on one zero, their energies agreed within 0.13 meV per atom in nine of ten, but about one magnetic run in fifty ended in another state."}, "notes": ["A learned potential took the relaxation's first steps, and DFT finished it. No distortion of lower symmetry was looked for, except any that an order of spins or orbitals brings, so the crystal may be unstable against one.", "The values with spin–orbit coupling rest on a further run, with no atom moved. All the others leave it out. In our tests on six compounds, our DFT code and VASP differed by 0.01 eV per atom on average in the coupling's effect on the formation energy.", "The hull is built from a list of measured and predicted phases of these elements, in the same method. Most of those were relaxed by a learned potential and then loosely by DFT, which in a few left the potential's cell as it was.", "In our tests the cohesive energies of 22 transition metals missed by 0.4 eV per atom on average, and a compound carries its elements' errors in proportion.", "The states at the Fermi level are averaged over about 0.1 eV.", "A label such as Pt1 counts that element's sites, in the structure's order.", "The formation energy is relative to fcc Pt, fcc Ag and hcp Zn.", "Our list of phases has no other structure of this formula, so none was compared."], "values": {"formation_energy_eV_per_atom": -0.439, "energy_above_hull_meV_per_atom": 10, "cohesive_energy_eV_per_atom": 4.25, "band_gap_eV": 0.0, "states_at_fermi_level_per_eV_per_atom": 0.27, "unenhanced_sommerfeld_coefficient_mJ_per_K2_per_mol_of_atoms": 0.64, "density_g_per_cm3": 15.37, "volume_Å3_per_atom": 14.83, "magnetic_order": "none", "formation_energy_with_spin_orbit_eV_per_atom": -0.407, "band_gap_with_spin_orbit_eV": 0.0, "states_at_fermi_level_with_spin_orbit_per_eV_per_atom": 0.28, "dimensions_of_bonding": 3, "is_polar": false, "nearest_neighbours_Å": {"Pt–Zn": 2.62, "Ag–Ag": 2.85}, "neighbours": {"Pt1": "8 Zn at 2.67 Å and 4 Pt at 2.85 Å [cuboctahedron]", "Pt2": "4 Zn at 2.62 Å, 4 Pt at 2.85 Å and 4 Ag at 2.88 Å [cuboctahedron]", "Ag": "4 Ag at 2.85 Å and 8 Pt at 2.88 Å [cuboctahedron]", "Zn": "8 Pt (4 at 2.62 and 4 at 2.67 Å) and 4 Zn at 2.85 Å [cuboctahedron]"}, "shortest_distances_of_other_pairs_Å": {"Ag–Zn": 3.74}, "lowest_mixture_of_other_formulas": [{"formula": "PtZn", "space_group": "P4/mmm", "share_of_atoms": 0.667, "formation_energy_eV_per_atom": -0.632, "structure_is_from": "the Materials Project"}, {"formula": "PtAg", "space_group": "R-3m", "share_of_atoms": 0.333, "formation_energy_eV_per_atom": -0.082, "structure_is_from": "the Materials Project"}], "energy_above_that_mixture_meV_per_atom": 10}, "structure": {"cell": {"a": 2.846, "c": 10.987}, "sites": [["Pt", "1a", 0, 0, 0], ["Pt", "2g", 0, 0, 0.3125], ["Ag", "1d", 0.5, 0.5, 0.5], ["Zn", "2h", 0.5, 0.5, 0.1597]], "relaxed_in": "r²SCAN", "before_relaxation": {"source": "a calculated one from the Alexandria database", "space_group": "P4/mmm", "cell": {"a": 2.868, "c": 11.148}, "sites": [["Pt", "1a", 0, 0, 0], ["Pt", "2g", 0, 0, 0.3133], ["Ag", "1d", 0.5, 0.5, 0.5], ["Zn", "2h", 0.5, 0.5, 0.1596]]}}, "notes_on_the_results": {"notes": ["No lower state came from starting with parallel spins."]}, "run_times": {"relaxation_and_ground_state": ["The learned potential PET-MAD, first guess at the structure, which DFT may not use (6 atoms): 12 s on 4 vCPUs (AMD EPYC).", "Our DFT code, r²SCAN single point, 5 runs (6 atoms): from 6 s (392 k-points, light settings) to 10 s (972 k-points) on 4 vCPUs (AMD EPYC), summing to 43 s.", "Our DFT code, r²SCAN relaxation (6 atoms, 486 k-points, 6 steps): 11 s on 4 vCPUs (AMD EPYC).", "Our DFT code, r²SCAN relaxation (6 atoms, 972 k-points, 4 steps): 8 s on 16 vCPUs (AMD EPYC).", "Our DFT code, r²SCAN single point with band energies (6 atoms, 484 k-points, bands at 241 k-points): 19 s on 4 vCPUs (AMD EPYC).", "Our DFT code, r²SCAN single point with density of states (6 atoms, 200 k-points, 1,600-point k-mesh for the density of states): 15 s on 4 vCPUs (AMD EPYC).", "Our DFT code, r²SCAN+SOC single point with density of states (6 atoms, 200 k-points, 1,600-point k-mesh for the density of states): 13 s on 16 vCPUs (AMD EPYC).", "Together these used 12 vCPU-minutes."]}}